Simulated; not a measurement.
{"formula": "In2SbAs", "space_group": "I-42d", "property": "orbital make-up of the electronic states", "method": {"name": "r²SCAN+rVV10, with Löwdin's projections of the states", "program": "our DFT code", "known_error": "In our tests on 61 crystals, our DFT code and VASP agreed within 0.05 eV on a centre and 1 point on a share nine times in ten, but another choice of orbitals often changes a share by 10 to 60% of itself, and typically moves a centre by 0.1 eV, or by 0.3 for an early metal's d and 0.7 for a metal's p."}, "notes": ["Our DFT code projects the states on free atoms' orbitals, made orthogonal by Löwdin's method, and our own script averages over energy, so counts and shares are approximate.", "A shell's centre is the mean energy of the middle 80% of its filled states, over all its element's atoms, and its marks are the means around their 10% and 90% points. Its count includes its share of the bonds, so a formally empty shell has one too.", "Energies are from the valence-band top, and states are counted down to −17 eV. A shell may have gaps between its marks, so its centre is a mean and needn't be a level. Weight in a distant band can pull a mark far out, and the centre too.", "The shares of the highest filled and the lowest empty state are means over any states that are degenerate with them. Those within 0.3 eV can differ, since a flatter band nearby can outweigh that state.", "The rest of the states lies in shells that aren't named, such as most elements' outer s, or in no orbital, as between the atoms.", "These states are calculated without spin–orbit coupling, which would split In 5p and Sb 5p, and could mix or swap the make-up of the band edges."], "caution": "Some of these results are doubtful; see the notes after them.", "values": {"filled_shells": {"In 5s": {"electrons_per_atom": 1.1, "centre_eV": -5.89, "lower_mark_eV": -10.5, "upper_mark_eV": -3.2}, "In 5p": {"electrons_per_atom": 1.8, "centre_eV": null, "lower_mark_eV": null, "upper_mark_eV": -1.1}, "Sb 5s": {"electrons_per_atom": 1.5, "centre_eV": -9.2, "lower_mark_eV": -10.2, "upper_mark_eV": -5.7}, "Sb 5p": {"electrons_per_atom": 3.5, "centre_eV": -2.38, "lower_mark_eV": -5.5, "upper_mark_eV": -0.8}, "As 4s": {"electrons_per_atom": 1.5, "centre_eV": -10.84, "lower_mark_eV": -12.3, "upper_mark_eV": -7.2}, "As 4p": {"electrons_per_atom": 3.7, "centre_eV": -2.79, "lower_mark_eV": -5.6, "upper_mark_eV": -1.0}}, "shares_within_0.3_eV_of_the_valence_band_top_percent": {"Sb 5p": 45, "As 4p": 38, "In 5p": 14, "the rest": 2}, "shares_within_0.3_eV_of_the_conduction_band_bottom_percent": {"In 5s": 54, "As 4s": 17, "Sb 5s": 14, "Sb 5p": 6, "As 4p": 5, "In 5p": 3, "the rest": 1}, "shares_of_the_highest_filled_state_percent": {"Sb 5p": 48, "As 4p": 38, "In 5p": 12, "the rest": 2}, "shares_of_the_lowest_empty_state_percent": {"In 5s": 62, "As 4s": 20, "Sb 5s": 17, "In 5p": 1, "the rest": 1}}, "structure": {"cell": {"a": 6.307, "c": 12.569}, "sites": [["In", "8d", 0.2728, 0.25, 0.125], ["Sb", "4a", 0, 0, 0], ["As", "4b", 0, 0, 0.5]], "relaxed_in": "r²SCAN+rVV10", "starting_structure": "a calculated one from the Alexandria database"}, "ground_state": {"method": "r²SCAN+rVV10", "program": "our DFT code", "energy_above_hull_meV_per_atom": 9, "magnetic_order": "none"}, "notes_on_the_results": {"notes": ["Part of In 5p lies far down, among the s bands, which pull its lower mark down to −10.4 eV, and can pull its centre too, which comes out at −3.79 eV, so neither is given as a value.", "At the conduction-band bottom the band is so light that few k-points lie near it, so the shares within 0.3 eV of it may be off by 10 points.", "The remaining notes are on the crystal's structure and ground state.", "In r²SCAN+rVV10, a gap as narrow as this crystal's is often half the real one, or less."]}, "run_times": {"this_property": ["Our DFT code, r²SCAN+rVV10 single point with density of states (8 atoms, 7×7×7 k-mesh, 10×10×10 k-mesh for the density of states): 30 s on 16 vCPUs (AMD EPYC)."]}}